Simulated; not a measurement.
{"formula": "NaFeIn2F6", "space_group": "Fm-3m", "property": "magnetocrystalline anisotropy and orbital moments", "method": {"name": "r²SCAN with spin–orbit coupling, in the projected form, by second variation", "program": "dft", "known_error": "On insulators with first-row d³ or high-spin d⁵ ions in our tests, it missed the measured anisotropy by up to 0.35 meV per magnetic atom. On eight of those in the DFT code, second variation missed by up to 0.13 meV, which was half of that crystal's measured value, and gave the wrong sign for one with a tiny anisotropy. r²SCAN has no unique form for spins that can tilt. On 60 random magnets with small cells, in the DFT code but with older PAW data and coarser k-meshes, the spin–orbit part in its multicollinear form, which we trust less, differed from the projected form's by a median of 21%, and had the other sign for 6. In the projected form, second variation came within 10% of self-consistent runs for 56 of the 58 of those that had both."}, "notes": ["These values belong to the calculated collinear order, which may well not be the real one, and another order would have others.", "The anisotropy is for 0 K, and includes the dipolar energy. We haven't tested the orbital moments against measurements.", "The remaining notes are on the crystal's structure and ground state.", "In our tests on five chlorides and bromides, the gap in r²SCAN with a U was up to 1.5 eV too narrow. We have tested no fluoride, whose gap may be several eV too narrow.", "r²SCAN+U can choose the wrong magnetic order, or give one to a crystal that really has none."], "caution": "Some of these results are doubtful; see the notes after them.", "values": {"anisotropy_constant_MJ_per_m3": -0.031, "anisotropy_energy_meV_per_magnetic_atom": -0.029, "easy_plane_at_right_angles_to": "c", "direction_is_clear_of_the_known_error": false, "orbital_moments_μB": {"spins along c": {"Fe": 0.013}, "spins along a": {"Fe": 0.013}}}, "structure": {"cell": {"a": 8.451}, "sites": [["Na", "4a", 0, 0, 0], ["Fe", "4b", 0.5, 0.5, 0.5], ["In", "8c", 0.25, 0.25, 0.25], ["F", "24e", 0.2695, 0, 0]], "relaxed_in": "r²SCAN+U (U = 2.5 eV on Fe)", "starting_structure": "a calculated one from the Alexandria database"}, "ground_state": {"method": "r²SCAN+U", "program": "dft", "energy_above_hull_meV_per_atom": 122, "magnetic_order": "antiferromagnetic"}, "notes_on_the_results": {"notes": ["In the calculated order, spins are opposed in 2/3 of the Fe–Fe pairs at 5.98 Å and in none at 8.45 Å. The real crystal's pattern can be another.", "Spin–orbit coupling is added to the collinear state by second variation. In r²SCAN the spin moments within atomic spheres are Fe ±4.02, F ±0.10 μB. This calculation leaves out the U, so its moments and gap differ from the ground state's. Without spin–orbit coupling, and on a rough k-mesh, the gap is about 1.7 eV.", "The spins come out lying in the plane at right angles to c. Along c they cost 0.0295 meV per magnetic atom more, so K = −0.0313 MJ/m³. K is less than semilocal functionals usually miss by in an insulator, so which direction is easier isn't settled. The order has less symmetry than the crystal, and this is for the domain whose spins are reversed by the shortest step along [011] and kept by that along [110].", "In meV per magnetic atom, the energy along a less that along c is made of −0.0003 from spin–orbit coupling in second variation and −0.0292 from the dipolar fields between the atoms (without a sample's shape). Half the change in each element's spin–orbit energy is Na +0.0000, Fe −0.0005, In +0.0001, F +0.0002. That splits what two elements cause together equally between them, and would add up to the first part if second order were exact.", "Orbital moments are means over a site's atoms, projected on orthogonalised (Löwdin) atomic orbitals, in second variation, and positive where parallel to the atom's spin.", "The dipolar part is summed over the spin density of the run without spin–orbit coupling. It leaves out each atom's field on itself, taking an atom to be all the points that lie nearest to it.", "In its projected form, r²SCAN sees the spin density only along the direction that is being tested, so a tilt of the spins away from that direction has no exchange field.", "The finest k-mesh has 256 points, with a smearing of 0.05 eV. The directions are compared by their free energies at that smearing. The PAW data and the cutoff, of 627 eV, are the defaults of the DFT code."]}, "run_times": {"this_property": ["r²SCAN single point (20 atoms, 32 k-points, spin-polarised): 34 s on 4 vCPUs (Intel Xeon).", "NumPy and SciPy, dipolar sum over the spin density: 27 s on 4 vCPUs (Intel Xeon).", "r²SCAN single point with force-theorem magnetic anisotropy, continued from the converged state, 2 runs (20 atoms, 32 k-points, spin-polarised): 77 s and 3.7 min (256-point k-mesh for the non-self-consistent bands) on 4 vCPUs (Intel Xeon).", "Together these used 24 vCPU-minutes."]}}